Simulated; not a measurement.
{"title": "Diffusion of Mo through Ti₂N, by Ti vacancies", "series": ["Guests in Ti₂N, on the Ti site", "Mo in conducting nitrides, on a metal's site"], "method": "Plane-wave PAW DFT in our DFT code, in a neutral periodic cell of the ideal crystal, of fixed size, at 0 K, with no zero-point energy or spin–orbit coupling. The learned potential PET-MAD-S 1.6 proposed starting structures, and gives none of the values. r²SCAN relaxed them with quicker settings: a 2×2×2 k-mesh, a smearing of 0.2 eV, coarser grids, larger cores for a host's late metals, and plane waves that fade out around 390 eV. r²SCAN's energies are single points at those structures, on a 6×6×6 mesh (interpolated from a coarser one) with that cutoff at 510 eV and a search for lower electronic and magnetic states, and are extrapolated from a smearing of 0.1 eV to none. PBEsol, RPBE and optB86b-vdW gave single points on the coarse mesh, with spin only where r²SCAN has moments and with those structures stretched to each one's own lattice, and take r²SCAN's correction for the mesh. ", "search": "The potential found 13 forms and tried 40 paths between them. r²SCAN then made 14 relaxations, screened the saddles that could matter by single points, and made 4 climbing-image elastic bands, from bent starts. No saddle's vibrations were calculated. The search allows one vacancy, within 5.2 Å of the guest, and at most one host atom on a wrong site, so it leaves out clusters of vacancies. This is diffusion through the perfect lattice, while in a real film grain boundaries are often much faster.", "definitions": "The migration barrier is the highest saddle of the lowest path found on which the guest can travel without end, over the defect's lowest form. The pair has to travel as a whole, so the vacancy must also get round the guest, or leave it and come back. A binding energy is positive where the two attract. The activation energies are the highest saddle over the lone guest on its site, with and without the cost of making the vacancy, and hold at low temperature while few guests are paired. But where a vacancy costs less than the binding energy, most guests on these sites are paired in equilibrium, so the one with equilibrium vacancies counts from the pair, and equals the migration barrier. Clusters aren't allowed for. A guest that prefers another sort of site has to pay that difference too. A removed host atom goes to a reservoir at either of two limits. Each is where the host meets that pure element (hexagonal close-packed Ti; N₂ gas) or, if that comes first, where the other element's vacancies cost nothing. Each method has its own limits, which are named as in r²SCAN. These are outer bounds, which ignore antisites, the host's other compounds and any that the guest would form. A relaxation volume is by how much the defect would swell the crystal at a fixed shape (which the bulk modulus also assumes), and directions are on the conventional cell's three axes.", "known_errors": "Against measurements, the main method's activation energies with equilibrium vacancies, taken at a pure element's chemical potential or midway between the two and not at these records' narrower limits, were 51% off on average (2.25 eV, and at worst 101% too high, for Mo in MoSi₂) for 10 cases in TiC, ZrC, NbC, NiAl, MoSi₂, TiSi₂, CoSi₂ and TiN, and 9 were too high. That misses our mark for the values. The other functionals erred alike. The cell's size and the search's limits explain a part. The rest, which wasn't tested, is probably that real samples are off stoichiometry, and diffuse by clusters of defects or along boundaries. So diffusion in a real film may be many decades faster. The barrier wasn't checked apart from the other terms. In tests, a final mesh 1.6 times as dense moved 9 barriers by 0.01 eV on average (0.4% of their size, and 0.03 eV at most), and 21 vacancies' formation energies by 0.03 eV on average (1.4% of their size, and 0.13 eV at most). Cells of twice the size moved 14 barriers by 0.09 eV on average (3.0% of their size, and 0.39 eV at most), and 12 vacancies' formation energies by 0.07 eV on average (2.3% of their size, and 0.29 eV at most). VASP in our DFT code's place moved 7 barriers by 0.01 eV on average (0.3% of their size, and 0.02 eV at most), and 4 vacancies' formation energies by 0.01 eV on average (0.3% of their size, and 0.02 eV at most). The search can miss a lower path or form. Of 53 routes that a test searched again, twice as hard and with other potentials, 4 ended with a saddle or a resting form over 0.1 eV lower, and 2 with one that much higher, by up to 23% of the barrier. Binding energies are less sure in proportion. The denser mesh moved 7 of them by 0.03 eV on average (9% of their size, and 0.06 eV at most), and the larger cells moved 10 by 0.04 eV (10%, and 0.14 eV at most).", "host": {"name": "Ti₂N", "structure": "anti-rutile", "space_group": "P4_2/mnm (136)", "r²SCAN lattice constants, Å": [4.935, 4.935, 3.023], "r²SCAN bulk modulus, GPa": 217, "supercell": "96 sites, at least 11.57 Å from their images", "formation energy, eV per atom": {"r²SCAN": -1.47, "PBEsol": -1.47, "RPBE": -1.18, "optB86b-vdW": -1.45}, "r²SCAN chemical potentials, in eV from the pure elements'": {"Ti-rich": {"Ti": 0.0, "N": -4.4}, "N-rich": {"Ti": -2.2, "N": 0.0}}}, "values": {"migration barrier, eV": {"r²SCAN": 3.26, "PBEsol": 3.25, "RPBE": 3.05, "optB86b-vdW": 3.11}, "vacancy's formation energy, eV": {"against pure Ti": {"r²SCAN": 3.86, "PBEsol": 4.1, "RPBE": 3.46, "optB86b-vdW": 3.94}, "Ti-rich": {"r²SCAN": 3.86, "PBEsol": 4.1, "RPBE": 3.46, "optB86b-vdW": 3.94}, "N-rich": {"r²SCAN": 1.66, "PBEsol": 1.89, "RPBE": 1.69, "optB86b-vdW": 1.76}}, "activation energy with equilibrium vacancies, eV": {"Ti-rich": {"r²SCAN": 6.88, "PBEsol": 7.11, "RPBE": 6.31, "optB86b-vdW": 6.82}, "N-rich": {"r²SCAN": 4.68, "PBEsol": 4.9, "RPBE": 4.53, "optB86b-vdW": 4.65}}, "binding energy of the lowest pair, eV": {"r²SCAN": 0.23, "PBEsol": 0.23, "RPBE": 0.21, "optB86b-vdW": 0.22}, "activation energy at a fixed concentration of vacancies, eV": {"r²SCAN": 3.02, "PBEsol": 3.01, "RPBE": 2.84, "optB86b-vdW": 2.88}, "r²SCAN binding energy of a pair 4.94 Å apart, partly with the quicker settings, eV": 0.03, "the path's highest hop that moves the guest": {"in which": "the guest moves 2.9 Å", "its top over the lowest pair, eV": {"r²SCAN": 3.26, "PBEsol": 3.25, "RPBE": 3.05, "optB86b-vdW": 3.11}}, "directions": "That barrier is for travel in all three dimensions.", "agreement": "r²SCAN, PBEsol, RPBE and optB86b-vdW put the migration barrier from 3.05 to 3.26 eV, a spread of 6% of r²SCAN's value."}, "rates": {"about": "Each is log₁₀ of a rate in s⁻¹, as ν exp(−E/kT) with that functional's energy. ν is 4.3 THz, the frequency in a sine-shaped well of the limiting hop's r²SCAN height, length and mass. That leaves out the entropy and the number of equivalent hops, which can add two or more decades, and an error of 0.1 eV is 0.75 decades at 400 °C.", "one pair's passages over the highest saddle": {"100 °C": {"r²SCAN": -31.4, "PBEsol": -31.2, "RPBE": -28.6, "optB86b-vdW": -29.3}, "400 °C": {"r²SCAN": -11.8, "PBEsol": -11.7, "RPBE": -10.2, "optB86b-vdW": -10.6}, "800 °C": {"r²SCAN": -2.7, "PBEsol": -2.6, "RPBE": -1.7, "optB86b-vdW": -2.0}}}, "the lowest form, in r²SCAN": {"form": "The guest is on a site of Ti, 0.03 Å from its centre. Empty site: Ti (2.8 Å from the guest).", "guest's nearest atoms' distances, Å": {"N": [2.1, 2.12, 2.12]}, "guest's moment, μB": 0.0, "relaxation volume, Å³": -3.9, "atoms around the guest (x y z from it, Å)": "N -1.48 -1.48 0.00; N 1.02 1.02 1.55; N 1.02 1.02 -1.55; Ti -0.45 2.42 1.50; Ti -0.45 2.42 -1.50; Ti 2.42 -0.45 1.50; Ti 2.42 -0.45 -1.50; Ti -0.46 -2.47 1.51; Ti -2.47 -0.46 1.51; Ti -0.46 -2.47 -1.51; Ti -2.47 -0.46 -1.51; Ti -0.04 -0.04 3.05; Ti -0.04 -0.04 -3.05"}, "the highest saddle, in r²SCAN": {"on a hop in which": "the guest moves 2.9 Å", "guest's nearest atoms' distances, Å": {"N": [2.0, 2.28], "Ti": [2.53]}, "guest's moment, μB": 0.18, "relaxation volume, Å³": -1.7, "atoms around the guest (x y z from it, Å)": "N -1.73 -0.40 0.94; N 0.87 2.01 -0.65; Ti -0.11 1.13 -2.26; N -1.54 -0.36 -2.09; Ti 2.48 0.71 -0.64; Ti 1.89 -1.78 0.84; Ti -2.58 0.67 -0.63; Ti -0.55 -1.32 2.39; N 0.86 -2.80 -0.66; Ti 1.85 -1.77 -2.09; Ti 2.30 0.66 2.34; N 0.92 2.18 2.44"}, "path": {"about": "Energies here are r²SCAN's with the quicker settings, over form A, which is the lowest with the final ones. These hops can be repeated without end, and each round advances the guest by 3.02 Å along [0 0 1] on average.", "forms": {"A": {"energy, eV": 0.0, "form": "The guest is on a site of Ti, 0.03 Å from its centre. Empty site: Ti (2.8 Å from the guest)."}, "B": {"energy, eV": 0.18, "form": "The guest is on a site of Ti, 0.07 Å from its centre. Empty site: Ti (3.0 Å from the guest)."}, "C": {"energy, eV": 0.21, "form": "The guest is on a site of Ti, 0.06 Å from its centre. Empty site: Ti (2.9 Å from the guest)."}, "D": {"energy, eV": 0.06, "form": "The guest is on a site of Ti, 0.09 Å from its centre. Empty site: Ti (3.6 Å from the guest)."}}, "hops": [{"from": "A", "to": "B", "in which": "an atom of Ti moves 2.82 Å", "top, eV": 2.38}, {"from": "B", "to": "C", "in which": "the guest moves 2.9 Å", "top, eV": 3.24}, {"from": "C", "to": "D", "in which": "an atom of Ti moves 2.84 Å", "top, eV": 2.39}, {"from": "D", "to": "C", "in which": "an atom of Ti moves 2.84 Å", "top, eV": 2.39}, {"from": "C", "to": "B", "in which": "the guest moves 2.9 Å", "top, eV": 3.24}, {"from": "B", "to": "A", "in which": "an atom of Ti moves 2.82 Å", "top, eV": 2.38}]}, "run_times": ["r²SCAN relaxation of the perfect supercell, in our DFT code (96 atoms): 59 s on 16 vCPUs (AMD EPYC).", "r²SCAN single points at the full cutoff, on the fine mesh with a search for lower electronic states, and on the coarse mesh, in our DFT code, 6 runs (95 to 96 atoms): 456 to 1,671 s each on 16 vCPUs (AMD EPYC, Intel Xeon).", "single points in PBEsol, RPBE, optB86b-vdW, in our DFT code, 4 runs (95 to 96 atoms): 85 to 1,132 s each on 8 vCPUs (AMD EPYC).", "relaxations of a reference crystal or molecule in each functional, in our DFT code, 8 runs (1 to 6 atoms): 6 to 43 s each on 8 vCPUs (AMD EPYC).", "a search for forms and paths with the learned potential PET-MAD-S 1.6, which only proposes structures (95 atoms): 482 s on 8 vCPUs (AMD EPYC).", "a stretch of the search for the lowest path, which is many r²SCAN relaxations and elastic bands, in our DFT code, 3 runs (95 atoms): 164 to 2,864 s each on 16 vCPUs (AMD EPYC).", "single points in HSE06, in our DFT code (95 atoms): 96 s on one H200.", "a search for single sites' forms with the learned potential PET-MAD-S 1.6, which only proposes structures, 2 runs (95 to 96 atoms): 55 to 418 s each on 4 vCPUs (AMD EPYC, Intel Xeon).", "r²SCAN relaxations of one site, in our DFT code, 2 runs (95 to 96 atoms): 103 to 261 s each on 8 vCPUs (AMD EPYC)."]}